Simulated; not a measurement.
{"formula": "LaCeAsO2", "space_group": "I4mm", "property": "refractive index and optical absorption", "method": {"name": "r²SCAN by independent particles, moved to HSE06's gap, without excitons, local fields, phonons or spin–orbit coupling", "program": "dft", "known_error": "In our test on PbTe, whose gap spin–orbit coupling nearly closes, this method falsely made it a solar cell of 28% efficiency."}, "notes": ["The onsets share the error of HSE06's gap. In our three tests on gaps that end in an empty f level, HSE06 without spin–orbit coupling lay 0 to 1.1 eV above the measured optical gap."], "caution": "Some of these results are doubtful; see the notes after them.", "values": {"refractive_index_at_long_wavelengths": 4.27, "electronic_permittivity": 18.2, "refractive_index_at_589_nm": 1.59, "refractive_index_at_589_nm_by_polarisation": {"across c": 1.62, "along c": 1.54}, "birefringence_at_long_wavelengths": 1.083, "birefringence_at_589_nm": 0.085, "abbe_number": null, "onset_of_direct_absorption_at_1_per_μm_eV": 0.56, "onset_above_band_gap_eV": 0.02, "onset_of_direct_absorption_at_10_per_μm_eV": 0.74, "direct_absorption_at_589_nm_per_μm": 44, "efficiency_of_an_ideal_solar_cell_0.5_μm_thick_by_direct_absorption_percent": 16.2}, "structure": {"cell": {"a": 3.912, "c": 12.587}, "sites": [["La", "2a", 0, 0, 0], ["Ce", "2a", 0, 0, 0.2974], ["As", "2a", 0, 0, 0.6544], ["O", "4b", 0, 0.5, 0.3907]], "relaxed_in": "r²SCAN", "starting_structure": "a calculated one from the Alexandria database"}, "ground_state": {"method": "r²SCAN", "program": "dft", "energy_above_hull_meV_per_atom": 25, "magnetic_order": "none"}, "notes_on_the_results": {"notes": ["Spin–orbit coupling takes much of HSE06's gap, so this spectrum, which lacks it, may be far from the real one.", "Every transition is moved up by 0.20 eV, which makes the least direct gap 0.54 eV, as in HSE06. That is also its band gap.", "The transition across r²SCAN's least direct gap, at Γ, is weak: its Kane energy 2|p|²/m is 0.12 eV, as a mean over polarisations (0.18 across c and 0.00 along c). That is summed over the 2 transitions within about 0.03 eV of the lowest. The first transition at that point whose mean Kane energy is 1 eV or more lies 2.09 eV higher.", "Some polarisation reaches 1 per μm at 0.55 eV, and at 0.73 eV all of them do, a spread of 0.18 eV. By axis, it is first reached at 0.55 eV across c and 0.73 eV along c.", "Up to 8 eV, the mean ε₂, smoothed by 0.1 eV, has 5 peaks, of which the lowest in energy and the most prominent are 18 at 1.1 eV, 8.5 at 4.7 eV, 8.2 at 5.7 eV and 5.9 at 6.8 eV.", "Light of 589 nm lies above the direct gap, so the index there is the real part of a complex one, which we haven't tested and which can change fast with the wavelength. The mean index doesn't rise from 656 nm to 486, where it is 2.28 and 2.14, so it has no Abbe number.", "Sunlight (AM1.5G) offers 65.6 mA/cm² above the band gap of 0.54 eV, of which a film 500 nm thick on a mirror, with no reflection at its front, absorbs 64.5. With only the radiative loss of a perfect absorber with that gap, a film's efficiency would be 16.2%.", "r²SCAN misplaces the f levels of La and Ce, so the transitions from or to them are unreliable.", "Where absorption is strong near so narrow a direct gap, a small error in that gap changes the index greatly, even at long wavelengths. So the index, the permittivity and any birefringence may be far off.", "Spin–orbit coupling, which is left out, narrows the least direct gap by 0.20 eV, and may move the onsets by as much. A solar cell's efficiency could be far from this one.", "The remaining notes are on the crystal's structure and ground state.", "One compound that might be among its lowest competing phases, Ce₁₆O₂₇ (from the Materials Project, space group P1, with 86 atoms in its primitive cell), went uncalculated, so the energy above the hull may be too low.", "In r²SCAN, a gap as narrow as this crystal's is often half the real one, or less."]}, "run_times": {"this_property": ["HSE06 single point with band energies, 10 runs (5 atoms, 147 k-points): from 39 s (bands at 3 k-points) to 2.9 min (bands at 6 k-points) on 16 vCPUs (Intel Xeon), summing to 14 min.", "HSE06 single point (5 atoms, 147 k-points): 46 s on 16 vCPUs (Intel Xeon).", "r²SCAN single point with independent-particle optics (5 atoms, 400 k-points, 200-point k-mesh for the optics, 69 bands, k·p interpolation between the k-points): 18 s on 4 vCPUs (AMD EPYC).", "r²SCAN single point with independent-particle optics (5 atoms, 400 k-points, 1 k-point for the optics, 31 empty bands): 10 s on 4 vCPUs (AMD EPYC).", "Together these used 4.1 vCPU-hours."]}}